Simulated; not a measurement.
{"material": "ZrO2 with La on 6.25% of the cation sites, Ti on 3.12% of the cation sites and compensating vacancies on 1.56% of the O sites, stress-free", "series": ["Fluorite oxides with 2 La on cation sites, 1 Ti on cation sites and 1 anion vacancy, in a cell of 32 formula units, stress-free: the host changes", "ZrO2 with 2 X on cation sites, 1 Ti on cation sites and 1 anion vacancy, in a cell of 32 formula units, stress-free: the element X changes", "ZrO2 with 2 La on cation sites, 1 X on cation sites and 1 anion vacancy, in a cell of 32 formula units, stress-free: the element X changes", "ZrO2 with 2n La on cation sites, n Ti on cation sites and n anion vacancies, in a cell of 32 formula units, stress-free: the number n changes"], "method": "Plane-wave PAW DFT in our DFT code, with static nuclei, in a neutral periodic cell of 32 formula units, Zr29La2TiO63. Structures were searched with the learned potential PET-MAD, which also proposed the steps, and relaxed on r²SCAN+rVV10's forces at the k-point (¼, ¼, ¼). Values in r²SCAN, PBEsol and LDA are each relaxed again in that functional, on its own lattice, and HSE06's are single points on the r²SCAN+rVV10 structures. Energies, gaps and charges are taken on four k-points that include Γ, after a search for lower electronic states, which also tries spin in the main method, and in the others if the gap is narrow. A gap is between the last filled and the first empty level there, a defect's included. The smooth cutoff is centred at 570 eV, or 510 eV in HSE06. The cell's edges are free and its angles held. The polar phase's long axis is a, its polar and spacer layers alternate along b, and its polar axis is c. Space groups are those of the pure oxides. The starting state was tested for a plateau by relaxing its atoms further, towards 0.001 eV/Å, and then its cell if they moved, and any fall of over 0.5 meV per formula unit was kept. The reversed states and any minimum on a route weren't tested so. The cations are in one fixed quasi-random arrangement. Coordinations are Hoppe's effective ones, with their weighted bond lengths. The dopants' and vacancies' sites aren't searched again in the reversed state, so it can differ in energy. Uniform reversal is a climbing elastic band on which the rows of anions along c are held in step, as is the ions' net shift along a and b. The atoms are otherwise free. A barrier is its top over the starting state. That top wasn't tested for a second unstable direction, so a lower way may lie beside it. The polarisation is half the charge that a reversal moves along c, by Berry phases. Those phases, and the images' and the reversed state's energies, are at (¼, ¼, ¼). The steepest slope is the field along c at which the band's own path would run downhill throughout. Nothing is relaxed in a field, so it only estimates the intrinsic coercive field. Real films switch by nuclei and moving walls, at lower fields. The free path holds no atoms, and its barrier depends on the cell's size. It was searched with PET-MAD, on which its way between the saddles rests. The other methods have only the saddle that is highest in the main one.", "known_errors": ["The checks against measurements give mean differences, for r²SCAN+rVV10 unless another method is named. Our marks were set beforehand. A value's is in brackets, and changes between compositions or stresses have to be within 50% of their size, with 80% going the right way.", "The polarisation by the tetragonal route, against spontaneous ones inferred from Y-doped HfO2 films: 12% off on 3 values (mark 20%). This met our marks.", "That polarisation, against √3 times the remanent one of (111) HfO2 films with Ce, Y or Zr: 2.1 times as large on 5 values (mark 20%); the changes are 46% off; 2 of 2 go the right way. This missed our marks. A remanent value counts only the part of a film that is polar and switches.", "The steepest slope of a uniform reversal's energy against its polarisation, on the route where it's least, against the coercive fields along c of (111) HfO2 films with Ce, Y or Zr: 7.7 times as large on 5 values (mark 50%). This missed our marks. Films switch by nuclei and moving walls.", "Barriers have no measured values. Other dopants weren't checked, nor the effects of vacancies or strain.", "VASP's r²SCAN+rVV10 differs by 4% on 22 barriers (of 74 meV per formula unit on average).", "In undoped crystals, on 24 barriers (of 106 meV per formula unit on average), the differences from the RPA are 5% for r²SCAN+rVV10, 7% for r²SCAN, 5% for PBEsol, 9% for LDA and 12% for HSE06.", "The free path is searched twice, the second time harder, and the lower sound one is kept. ", "Our DFT code warns that the Berry phases' mesh is coarse, but 2×2×4 k-points changed 15 polarisations by 0.3% at most.", "Another quasi-random arrangement of the dopants changed 48 uniform barriers by 11% on average, and 37 meV per formula unit at most."], "starting_state": {"r²SCAN+rVV10": {"a_b_c_A": [5.291, 5.082, 5.119], "volume_per_cation_site_A3": 34.41, "by_element": {"La": {"coordination": 6.6, "bond_A": 2.391, "bader_charge_e": 2.14}, "Zr": {"coordination": 6.6, "bond_A": 2.143, "bader_charge_e": 2.68}, "Ti": {"coordination": 5.5, "bond_A": 2.004, "bader_charge_e": 2.34}, "O": {"coordination": 3.3, "bond_A": 2.142, "bader_charge_e": -1.34}}, "mean_anion_shifts_from_fluorite_A": {"tetragonal_along_a": 0.35, "polar_along_c": 0.27, "antipolar_along_c": 0.267}}, "gap_eV": {"r²SCAN+rVV10": 3.43, "HSE06": 4.67}}, "uniform_reversal": {"by the tetragonal structure": {"motion": "The threefold oxygens go back through their fluorite sites, and the same layers end polar.", "barrier_meV_per_formula_unit": {"r²SCAN+rVV10": 23.0, "r²SCAN": 20.7, "PBEsol": 21.5, "LDA": 20.2, "HSE06": 18.4}, "polarisation_uC_per_cm2": {"r²SCAN+rVV10": 46.8, "r²SCAN": 44.4, "PBEsol": 47.3, "LDA": 48.9}, "steepest_slope_as_a_field_there_and_back_MV_per_cm": {"r²SCAN+rVV10": [8.8, 7.2], "r²SCAN": [8.4, 6.4], "PBEsol": [8.8, 7.3], "LDA": [8.5, 10.2]}, "reversed_state's_energy_meV_per_formula_unit": {"r²SCAN+rVV10": 4.5, "r²SCAN": 3.3, "PBEsol": 2.8, "LDA": 3.7}, "r²SCAN+rVV10": {"tetragonal_minimum": "yes", "note": "A structure on the way lies below both polar states, so they're only metastable against it.", "anions'_mean_travel_against_the_cations_A": 0.518, "effective_charge_of_an_anion_over_that_travel_e": -1.97, "images": {"charge_switched_uC_per_cm2": [0.0, 6.3, 12.6, 19.1, 29.1, 39.7, 48.0, 56.1, 65.1, 73.3, 81.4, 87.8, 93.5], "energy_meV_per_formula_unit": [0.0, 6.5, 17.9, 22.9, 13.9, -1.9, -8.0, -0.2, 11.8, 17.7, 13.8, 8.8, 4.5], "largest_force_left_eV_per_A": 0.05}}, "top": {"r²SCAN+rVV10": {"a_b_c_A": [5.268, 5.113, 5.131], "volume_per_cation_site_A3": 34.55, "by_element": {"La": {"coordination": 7.0, "bond_A": 2.399, "bader_charge_e": 2.14}, "Zr": {"coordination": 6.3, "bond_A": 2.137, "bader_charge_e": 2.69}, "Ti": {"coordination": 4.9, "bond_A": 1.944, "bader_charge_e": 2.33}, "O": {"coordination": 3.2, "bond_A": 2.137, "bader_charge_e": -1.34}}, "mean_anion_shifts_from_fluorite_A": {"tetragonal_along_a": 0.303, "polar_along_c": 0.156, "antipolar_along_c": 0.141}}, "gap_eV": {"r²SCAN+rVV10": 3.56, "HSE06": 4.8}}}, "with the layers changing roles": {"motion": "The spacer layers turn polar as the polar ones turn into spacers. Halfway is the Pbcn structure, or the tetragonal one where the antipolar shift vanishes.", "barrier_meV_per_formula_unit": {"r²SCAN+rVV10": 24.1, "r²SCAN": 22.7, "PBEsol": 22.9, "LDA": 19.6, "HSE06": 21.7}, "polarisation_uC_per_cm2": {"r²SCAN+rVV10": 47.0, "r²SCAN": 44.7, "PBEsol": 47.6, "LDA": 49.2}, "steepest_slope_as_a_field_there_and_back_MV_per_cm": {"r²SCAN+rVV10": [7.1, 7.3], "r²SCAN": [6.8, 7.3], "PBEsol": [7.0, 7.0], "LDA": [6.5, 6.4]}, "reversed_state's_energy_meV_per_formula_unit": {"r²SCAN+rVV10": -0.6, "r²SCAN": -1.6, "PBEsol": 0.1, "LDA": 1.8}, "antipolar_shift_near_halfway_A": {"r²SCAN+rVV10": 0.02, "r²SCAN": 0.03, "PBEsol": 0.02, "LDA": 0.02}, "r²SCAN+rVV10": {"anions'_mean_travel_against_the_cations_A": 0.519, "effective_charge_of_an_anion_over_that_travel_e": -1.97, "images": {"charge_switched_uC_per_cm2": [0.0, 4.2, 9.1, 14.1, 19.4, 25.4, 32.0, 39.3, 47.2, 55.9, 63.3, 70.6, 75.2, 80.3, 84.9, 89.5, 94.0], "energy_meV_per_formula_unit": [0.0, 1.9, 7.7, 15.2, 21.5, 24.0, 21.4, 15.4, 10.9, 12.9, 18.9, 22.4, 21.0, 15.6, 8.4, 2.1, -0.6], "largest_force_left_eV_per_A": 0.06}}, "top": {"r²SCAN+rVV10": {"a_b_c_A": [5.268, 5.112, 5.121], "volume_per_cation_site_A3": 34.48, "by_element": {"La": {"coordination": 7.1, "bond_A": 2.398, "bader_charge_e": 2.14}, "Zr": {"coordination": 6.3, "bond_A": 2.138, "bader_charge_e": 2.69}, "Ti": {"coordination": 4.7, "bond_A": 1.94, "bader_charge_e": 2.33}, "O": {"coordination": 3.1, "bond_A": 2.137, "bader_charge_e": -1.34}}, "mean_anion_shifts_from_fluorite_A": {"tetragonal_along_a": 0.301, "polar_along_c": 0.121, "antipolar_along_c": 0.109}}, "gap_eV": {"r²SCAN+rVV10": 3.61, "HSE06": 4.83}}}, "across the cation planes": {"motion": "The threefold oxygens go on through a plane of cations, by the Pbcm structure. That moves charge the opposite way to the other two routes.", "barrier_meV_per_formula_unit": {"r²SCAN+rVV10": 117.7, "r²SCAN": 129.3, "PBEsol": 121.1, "LDA": 117.8, "HSE06": 148.4}, "polarisation_uC_per_cm2": {"r²SCAN+rVV10": 66.3, "r²SCAN": 69.3, "PBEsol": 66.5, "LDA": 66.5}, "steepest_slope_as_a_field_there_and_back_MV_per_cm": {"r²SCAN+rVV10": [12.9, 13.0], "r²SCAN": [13.8, 13.0], "PBEsol": [13.7, 13.5], "LDA": [14.0, 14.1]}, "reversed_state's_energy_meV_per_formula_unit": {"r²SCAN+rVV10": 5.6, "r²SCAN": 6.1, "PBEsol": 5.1, "LDA": 4.6}, "r²SCAN+rVV10": {"anions'_mean_travel_against_the_cations_A": 0.715, "effective_charge_of_an_anion_over_that_travel_e": -2.02, "images": {"charge_switched_uC_per_cm2": [0.0, 8.6, 19.0, 32.3, 48.1, 65.6, 84.0, 100.2, 113.2, 123.7, 132.6], "energy_meV_per_formula_unit": [0.0, 6.9, 29.1, 65.7, 102.1, 117.5, 102.9, 72.0, 37.3, 12.6, 5.6], "largest_force_left_eV_per_A": 0.06}}, "top": {"r²SCAN+rVV10": {"a_b_c_A": [5.311, 5.021, 5.044], "volume_per_cation_site_A3": 33.62, "by_element": {"La": {"coordination": 6.5, "bond_A": 2.409, "bader_charge_e": 2.13}, "Zr": {"coordination": 6.1, "bond_A": 2.129, "bader_charge_e": 2.67}, "Ti": {"coordination": 5.7, "bond_A": 1.989, "bader_charge_e": 2.34}, "O": {"coordination": 3.0, "bond_A": 2.118, "bader_charge_e": -1.33}}, "mean_anion_shifts_from_fluorite_A": {"tetragonal_along_a": 0.356, "polar_along_c": 0.615, "antipolar_along_c": 0.612}}, "gap_eV": {"r²SCAN+rVV10": 3.47, "HSE06": 4.55}}}}, "easiest_uniform_route": {"r²SCAN+rVV10": "by the tetragonal structure or with the layers changing roles (within 2 meV)", "r²SCAN": "by the tetragonal structure or with the layers changing roles (within 2 meV)", "PBEsol": "by the tetragonal structure or with the layers changing roles (within 2 meV)", "HSE06": "by the tetragonal structure"}, "lowest_free_path_found": {"search": "PET-MAD relaxed 14 paths, towards 3 reversed states. The one that was kept, by its r²SCAN+rVV10 top, began as the route by the tetragonal structure, taken as a moving front. It has 6 high summits in PET-MAD, of which r²SCAN+rVV10 refined 1.", "barrier_meV_per_formula_unit": {"r²SCAN+rVV10": 14.4, "r²SCAN": 12.8, "PBEsol": 12.5, "LDA": 10.4, "HSE06": 10.2}, "r²SCAN+rVV10": {"barrier_eV_per_cell": 0.46, "barrier_over_the_lowest_uniform_one": 0.63, "rows_of_oxygen_at_the_top": {"under a fifth of the way": 4, "on their way": 4, "over four fifths of the way": 0}}, "top": {"r²SCAN+rVV10": {"a_b_c_A": [5.258, 5.108, 5.141], "volume_per_cation_site_A3": 34.52, "by_element": {"La": {"coordination": 7.2, "bond_A": 2.421, "bader_charge_e": 2.15}, "Zr": {"coordination": 6.4, "bond_A": 2.14, "bader_charge_e": 2.69}, "Ti": {"coordination": 5.4, "bond_A": 1.975, "bader_charge_e": 2.34}, "O": {"coordination": 3.2, "bond_A": 2.14, "bader_charge_e": -1.34}}, "mean_anion_shifts_from_fluorite_A": {"tetragonal_along_a": 0.301, "polar_along_c": 0.174, "antipolar_along_c": 0.164}}, "gap_eV": {"r²SCAN+rVV10": 3.39, "HSE06": 4.64}}}, "changes": {"from": "ZrO2, stress-free", "the barrier to uniform reversal by the tetragonal structure, in meV per formula unit": {"r²SCAN+rVV10": -19.2, "r²SCAN": -20.1, "PBEsol": -20.0, "LDA": -18.8, "HSE06": -22.7, "methods_agree_on_the_sign": "yes"}, "the barrier to uniform reversal with the layers changing roles, in meV per formula unit": "Not compared, as the two cases' bands pass by different structures halfway.", "the barrier to uniform reversal across the cation planes, in meV per formula unit": {"r²SCAN+rVV10": -11.4, "r²SCAN": -13.1, "PBEsol": -13.7, "LDA": -12.9, "HSE06": -15.4, "methods_agree_on_the_sign": "yes"}, "the barrier on the lowest free path found, in meV per formula unit": {"r²SCAN+rVV10": -27.8, "r²SCAN": -28.0, "PBEsol": -29.1, "LDA": -27.9, "HSE06": -30.7, "methods_agree_on_the_sign": "yes", "note": "The two paths differ in kind, as only one has its rows in step at its top."}, "the polarisation that reverses by the tetragonal structure, in μC/cm²": {"r²SCAN+rVV10": -6.9, "r²SCAN": -7.3, "PBEsol": -7.2, "LDA": -7.5, "methods_agree_on_the_sign": "yes"}, "the polarisation that reverses across the cation planes, in μC/cm²": {"r²SCAN+rVV10": -0.2, "r²SCAN": 1.5, "PBEsol": 0.3, "LDA": 0.4, "methods_agree_on_the_sign": "too close to tell"}}, "r²SCAN+rVV10_structure_at_the_top_by_the_tetragonal_structure": {"cell_A": [[10.536, 0.0, 0.0], [0.0, 10.226, 0.0], [0.0, 0.0, 10.262]], "fractional_positions": {"La": "0.0059 0.9999 0.0132; 0.4942 0.4972 0.5005", "Zr": "0.0039 0.0017 0.5070; 0.9952 0.2508 0.2564; 0.9865 0.2448 0.7572; 0.0154 0.5039 0.0114; 0.0074 0.5060 0.5083; 0.9971 0.7462 0.2569; 0.9898 0.7423 0.7545; 0.2511 0.0110 0.2651; 0.2417 0.0021 0.7594; 0.2560 0.2431 0.0023; 0.2391 0.2426 0.5236; 0.2394 0.5109 0.7560; 0.2669 0.7456 0.0123; 0.2509 0.7518 0.5084; 0.5087 0.0037 0.0078; 0.5082 0.0108 0.5113; 0.5084 0.2448 0.2488; 0.4907 0.2455 0.7645; 0.5181 0.5146 0.0018; 0.4928 0.7560 0.2565; 0.4874 0.7486 0.7524; 0.7426 0.0054 0.2559; 0.7405 0.0037 0.7564; 0.7617 0.2556 0.0088; 0.7635 0.2424 0.5068; 0.7425 0.5093 0.2513; 0.7392 0.5102 0.7525; 0.7637 0.7472 0.0001; 0.7575 0.7450 0.5005", "Ti": "0.2347 0.5068 0.2687", "O": "0.1525 0.1405 0.1463; 0.1025 0.1428 0.3924; 0.1348 0.1242 0.6377; 0.1210 0.1514 0.8807; 0.1012 0.3906 0.1634; 0.1822 0.4068 0.4170; 0.0894 0.3804 0.6519; 0.1770 0.4014 0.9136; 0.1582 0.6248 0.1379; 0.1019 0.6381 0.3879; 0.1368 0.6300 0.6322; 0.1062 0.6344 0.8845; 0.1086 0.8788 0.1732; 0.1691 0.9070 0.4169; 0.0825 0.8834 0.6530; 0.1732 0.8809 0.8987; 0.3970 0.1332 0.1334; 0.3599 0.1509 0.3897; 0.3870 0.1200 0.6382; 0.3570 0.1079 0.8891; 0.3581 0.3879 0.2357; 0.3382 0.3644 0.6528; 0.4209 0.3501 0.9289; 0.4107 0.6356 0.1208; 0.3417 0.6314 0.3676; 0.3776 0.6289 0.6342; 0.3600 0.6116 0.8808; 0.3463 0.8785 0.1520; 0.4104 0.8738 0.4052; 0.3338 0.8639 0.6575; 0.4224 0.8527 0.9118; 0.6440 0.1375 0.1341; 0.6063 0.1301 0.3821; 0.6416 0.1380 0.6330; 0.6035 0.1388 0.8868; 0.5929 0.3932 0.1516; 0.6605 0.3745 0.3946; 0.5863 0.3921 0.6813; 0.6771 0.4046 0.9162; 0.6536 0.6323 0.1227; 0.6119 0.6417 0.3682; 0.6391 0.6399 0.6285; 0.6108 0.6430 0.8756; 0.5913 0.8958 0.1599; 0.6646 0.8940 0.4107; 0.5785 0.9005 0.6636; 0.6669 0.9008 0.9143; 0.8833 0.1316 0.1464; 0.8554 0.1079 0.3903; 0.8913 0.1145 0.6345; 0.8482 0.1266 0.8772; 0.8473 0.3726 0.1548; 0.9229 0.3525 0.4126; 0.8349 0.3592 0.6577; 0.9291 0.3526 0.9152; 0.9025 0.6215 0.1359; 0.8553 0.6050 0.3892; 0.8902 0.6131 0.6365; 0.8583 0.6052 0.8891; 0.8426 0.8640 0.1544; 0.9174 0.8516 0.4076; 0.8290 0.8598 0.6504; 0.9016 0.8496 0.8900"}}, "run_times": ["tighter r²SCAN+rVV10 relaxations of the phases in our DFT code, 12 runs (95 atoms): 58 to 228 s each on 8 vCPUs (AMD EPYC, Intel Xeon).", "one route's r²SCAN+rVV10 relaxations and elastic bands in our DFT code, with starts and steps from PET-MAD, 4 runs (95 atoms): 698 to 5,221 s each on 8 vCPUs (AMD EPYC, Intel Xeon).", "a search for paths with PET-MAD, and its r²SCAN+rVV10 saddles in our DFT code, 2 runs (95 atoms): 946 to 2,298 s each on 16 vCPUs (Intel Xeon).", "r²SCAN+rVV10 single points in our DFT code, with a search for lower electronic states and Bader charges (95 atoms): 1,606 s on 8 vCPUs (AMD EPYC).", "the phases, bands and saddle relaxed again in r²SCAN, in our DFT code, with steps from PET-MAD (95 atoms): 1,991 s on 8 vCPUs (AMD EPYC).", "tighter r²SCAN relaxations of the phases in our DFT code (95 atoms): 234 s on 8 vCPUs (AMD EPYC).", "r²SCAN single points in our DFT code, with a search for lower electronic states (95 atoms): 1,009 s on 8 vCPUs (Intel Xeon).", "the phases, bands and saddle relaxed again in PBEsol, in our DFT code, with steps from PET-MAD (95 atoms): 2,172 s on 8 vCPUs (Intel Xeon).", "tighter PBEsol relaxations of the phases in our DFT code (95 atoms): 228 s on 8 vCPUs (AMD EPYC).", "PBEsol single points in our DFT code, with a search for lower electronic states (95 atoms): 424 s on 8 vCPUs (Intel Xeon).", "the phases, bands and saddle relaxed again in LDA, in our DFT code, with steps from PET-MAD (95 atoms): 1,560 s on 8 vCPUs (Intel Xeon).", "tighter LDA relaxations of the phases in our DFT code (95 atoms): 219 s on 8 vCPUs (Intel Xeon).", "LDA single points in our DFT code, with a search for lower electronic states (95 atoms): 190 s on 8 vCPUs (AMD EPYC).", "HSE06 single points in our DFT code, with a search for lower electronic states (95 atoms): 59 s on one H100.", "r²SCAN+rVV10 single points in our DFT code, with a search for lower electronic states and Berry phases (95 atoms): 4,819 s on 8 vCPUs (Intel Xeon).", "r²SCAN single points in our DFT code, with a search for lower electronic states and Berry phases (95 atoms): 2,292 s on 8 vCPUs (Intel Xeon).", "PBEsol single points in our DFT code, with a search for lower electronic states and Berry phases (95 atoms): 484 s on 8 vCPUs (AMD EPYC).", "LDA single points in our DFT code, with a search for lower electronic states and Berry phases (95 atoms): 1,746 s on 8 vCPUs (Intel Xeon).", "r²SCAN+rVV10 single points in our DFT code, with a search for lower electronic states, 2 runs (95 atoms): 138 to 397 s each on 8 vCPUs (AMD EPYC)."]}